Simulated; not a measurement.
{"formula": "Sr8BiSb5", "space_group": "I-4", "property": "Mössbauer parameters", "of": {"nucleus": "121Sb"}, "method": {"name": "r²SCAN+rVV10", "program": "dft", "known_error": "In our tests its isomer shifts missed 16 measured ones by 0.5 mm/s on average, and its quadrupole couplings missed 83 measured ones of various elements, three of them Sb's, by 10% in the median."}, "notes": ["The parameters are for atoms at rest. Velocities are for the γ ray of 37.13 keV. The coupling is eQVzz, for the ground level's tabulated quadrupole moment Q of −543 mb (Stone, IAEA, INDC(NDS)-0833, 2021). A site's number counts its element's sites in the structure's order.", "The isomer shift is against InSb, from the density at the nucleus by a straight line that is fitted to the measured shifts of 16 sites. In our tests that line put InSb itself at +0.47 mm/s, and not at zero. How well it ranks similar crystals hasn't been tested.", "Spin–orbit coupling is left out, which can move the gradients at and beside Bi and Sb. In our tests it moved some heavy elements' by next to nothing, and Bi's in Bi₂Se₃ by over half."], "caution": "The crystal's structure or ground state is in some doubt; see the notes after the results.", "structure": {"cell": {"a": 9.979, "c": 9.954}, "sites": [["Sr", "8g", 0.0734, 0.1788, 0.3049], ["Sr", "8g", 0.0739, 0.3266, 0.9483], ["Bi", "2a", 0, 0, 0], ["Sb", "2c", 0, 0.5, 0.25], ["Sb", "8g", 0.1263, 0.2503, 0.6268]], "relaxed_in": "r²SCAN+rVV10", "starting_structure": "a calculated one from the Alexandria database"}, "values": {"sites": {"Sb1": {"isomer_shift_mm_per_s": 1.07, "quadrupole_coupling_mm_per_s": -2.01, "Vzz_1e21_V_per_m2": 4.59, "asymmetry": 0, "Vzz_axis": "along c"}, "Sb2": {"isomer_shift_mm_per_s": 1.0, "quadrupole_coupling_mm_per_s": -2.45, "Vzz_1e21_V_per_m2": 5.59, "asymmetry": 0.5, "Vzz_axis": "at 89° to its shortest bond (to Sr)"}}, "mean_isomer_shift_mm_per_s": 1.01}, "ground_state": {"method": "r²SCAN+rVV10", "program": "dft", "energy_above_hull_meV_per_atom": 29, "magnetic_order": "none"}, "notes_on_the_results": {"notes": ["By Löwdin's projections, Sb1's valence shell holds 1.48 s and 3.93 p electrons, of which the p orbital along the axis of Vzz holds 1.29 electrons, and the two across it 1.32 each on average; Sb2's valence shell holds 1.49 s and 3.92 p electrons, of which the p orbital along the axis of Vzz holds 1.28 electrons, and the two across it 1.32 each on average. These counts move charge from anions to cations, so they compare only between sites with like neighbours, and to about 0.03 electron. In our tests an imbalance of under 0.2 electron followed the gradient poorly. In a few test crystals an s electron was worth about −19 mm/s of shift, and a p electron +1.", "The remaining notes are on the crystal's structure and ground state.", "The ground state's Fermi level lies about 0.6 eV below a gap of about 1.6 eV, with 2 holes between them for every 14 atoms.", "Spin–orbit coupling takes the ground state's density of states at the Fermi level from 0.81 to 0.50 per eV per atom. So large a change may come from a sharp peak, and is then unreliable."]}, "run_times": {"this_property": ["r²SCAN+rVV10 single point with electric field gradients, 2 runs (14 atoms): 27 s (192 k-points) and 43 s (500 k-points) on 16 vCPUs (AMD EPYC).", "r²SCAN+rVV10 single point (14 atoms, 192 k-points): 35 s on 16 vCPUs (AMD EPYC).", "Together these used 28 vCPU-minutes."]}}